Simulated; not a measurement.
{"step": "Al(N(CH3)2)3* → Al(N(CH3)2)2* + N(CH3)2*", "covered_by": "Ru*, 36 in the cell, or 22.3 a nm²", "face": "RuAl(100)", "about": "Part of a network of reactions for the thermal atomic layer deposition of RuAl on itself. The slab was cut from the crystal at rev-vdW-DF2's lattice (a = 2.993 Å), and is 8.8 Å thick, with its lowest 57% of atoms held and Al outermost. In rev-vdW-DF2 it had the lowest surface energy of 8 endings of 5 low-index faces that aren't polar, each in its smallest cell, at chemical potentials midway between those of the film's equilibria with its two neighbouring solids. In rev-vdW-DF2's tests of this slab with Cl, CO and an adatom, a finer k-mesh than the energies' moved an energy of adsorption by up to 0.02 eV (0.9%), a wider cell (where the site was the same) by 0.02 eV (0.9%), and more held layers by 0.02 eV (1.2%), where the percentages are of those energies' mean size.", "method": "Plane-wave PAW DFT in our DFT code. rev-vdW-DF2 made the structures and vibrations, from starts that learned potentials proposed, and r²SCAN+rVV10, optB88-vdW and RPBE are single points on those structures. optB88-vdW is close kin to rev-vdW-DF2, so their agreement shows little. RPBE has no dispersion, so it binds large fragments too weakly, to the slab and to each other. A star marks what is adsorbed. Energies are electronic, with no zero-point energy unless they say so. PET-MAD ran with D3 dispersion. The slab is Al72Ru54, with its lowest 72 atoms held, in a cell of 1.61 nm² by 30 Å, with a dipole correction. Its k-mesh is 2×2 shifted for structures and 3×3 for energies, which are extrapolated from a Gaussian smearing of 0.2 eV. Each energy had a search for lower electronic states. rev-vdW-DF2's also tested for a magnet, and the other methods have spin only where it found one. In a bond or a structure the slab's atoms are marked (s) and the layer's (l), and z is from the slab's highest atom under the layer alone. Atoms count as bonded within 1.22 times the sum of their covalent radii plus 0.1 Å, and hollows of different stacking aren't told apart. Wavenumbers are with the slab held still, so by the reduced mass the stretch of a bond to one of its atoms is too low, by up to about half where that atom is much the lighter. The layer is held still too, so the stretch of a heavy atom's bond to one of its light atoms can be several times too low. The layer serves as the surface. Its atoms stay near their places in the lowest arrangement found in which all touch the slab, and none of the slab's moves by over about 1.8 Å. Each energy is taken against that layer alone. Whatever the equation names is added to the whole layer. Whether such a layer would form, or last at a process's temperature, isn't tested here. Each reactant and product is at its lowest found, in a cell of its own with the whole layer.", "the_layer_alone_in_rev-vdW-DF2": {"copies_by_their_bonds": {"Ru to 4 Al and 1 Ru": 18, "Ru to 1 Al": 10, "no bond to the slab": 8}, "contacts_of_bonding_length_between_copies": {"Ru–Ru": 124}}, "search": "The learned potential PET-MAD began 18 scans and 40 guesses with the bonds half made, and refined the lowest. DFT tried 3 of its lowest paths, and a lower one may exist. Moves between sites are taken to be faster than the step.", "known_errors": ["Against 15 barriers of small molecules on Ru, Rh, Ir and NiAl, derived from measurements (three are those of functionals that match molecular beams, one of them RPBE), the mean absolute error was 0.41 eV (46% of the mean size) in rev-vdW-DF2, 0.50 (55%) in r²SCAN+rVV10, 0.35 (39%) in optB88-vdW and 0.16 (18%) in RPBE. On average rev-vdW-DF2 put the 7 from the gas 0.56 eV (77%) too low, the 5 splittings on the surface 0.29 eV (31%) too low and the 3 recombinations 0.28 eV (22%) too high. In rev-vdW-DF2, 29 differences between them of over 0.2 eV (0.87 on average) were 58% off, and 86% had the right sign. So rev-vdW-DF2 missed our pass mark (0.2 eV and 25%, with differences under 50% off and 85% right in sign). RPBE met it. Trends between faces are barely tested. No measured case had a halogen, a precursor or a large ligand, or was on Mo or a silicide.", "In all 26 whole reactions that were checked against tabulated enthalpies (of metal halides, carbonyls and RuO₄), all four methods put the way from the gaseous precursor to the film too far uphill, by a mean 1.6 to 1.9 eV a molecule (47% to 57% of the mean size). Their spread doesn't show this error, and how it's shared among the steps is unknown.", "That check is of clean faces. Among spectators only two values were checked, water's binding among O on Ru and CO's barrier to burning among O on Rh (with 0.44 of a layer, against the measured 0.5), and the mean absolute error was 0.18 eV (20% of the mean size) in rev-vdW-DF2, 0.33 (37%) in r²SCAN+rVV10, 0.18 (21%) in optB88-vdW and 0.27 (30%) in RPBE. These are too few for a pass.", "A lower arrangement may exist. A fragment that is no step's reactant has seldom had such a start.", "Of 161 random states and tops on covered faces, a search twice as long from another seed found one lower by over 0.1 eV for 29 (18%), by 1.12 eV at most, and only a higher one for 25. It found one for 1 of the 2 that had none.", "In 14 random cases with no spin in the narrower cells, VASP's r²SCAN+rVV10 gave the saddles' heights over their two ends within 0.008 eV of this program's on average (1.0% of their mean size), and 0.04 eV at worst."], "outcome": "The top is a saddle that was converged on DFT's forces, with a negative curvature along its mode. DFT relaxations from its two sides gave the structures before and after it. Those could stop at 0.05 eV/Å, so either may be a shelf and no true minimum.", "top_above_the_reactants_eV": {"covered": {"rev-vdW-DF2": 0.71, "r²SCAN+rVV10": 0.74, "optB88-vdW": 0.73, "RPBE": 0.61, "range": "0.13 eV, 19% of their mean size (0.03 eV without RPBE)"}, "clean": {"rev-vdW-DF2": 0.8, "r²SCAN+rVV10": 0.93, "optB88-vdW": 0.78, "RPBE": 0.64}}, "top_above_the_free_molecule_eV": {"covered": {"rev-vdW-DF2": -3.82, "r²SCAN+rVV10": -4.1, "optB88-vdW": -3.75, "RPBE": -1.36, "range": "2.74 eV, 84% of their mean size (0.35 eV without RPBE)", "signs": "agree"}, "clean": {"rev-vdW-DF2": -2.16, "r²SCAN+rVV10": -2.19, "optB88-vdW": -2.27, "RPBE": -0.51}}, "rise_of_the_top_from_the_clean_face_eV": {"rev-vdW-DF2": -1.66, "r²SCAN+rVV10": -1.92, "optB88-vdW": -1.48, "RPBE": -0.85, "range": "1.07 eV, 72% of their mean size (0.44 eV without RPBE)", "signs": "agree"}, "rates": {"about": "By transition-state theory, at kT/h over the highest in free energy of the top and the two sides, with no tunnelling, diffusion or count of equivalent paths. Where two fragments meet, a constant is per site, and is to be multiplied by both coverages. The adsorbate's atoms vibrate harmonically on a rigid slab, with imaginary modes and those under 50 cm⁻¹ raised to that, which understates the entropy of what is loosely bound. They leave out the layer's own vibrations and the entropy of its arrangements. The products apart have no energy here, so no rise to them is counted.", "°C": [200, 300, 400], "forward": {"rev-vdW-DF2_zero_point_change_to_the_top_eV": -0.05, "rev-vdW-DF2_prefactor_over_the_top_at_300_°C_per_s": "7.7e+12", "log10_rate_constant_per_s": {"rev-vdW-DF2": [5.7, 7.0, 7.9], "r²SCAN+rVV10": [5.5, 6.8, 7.7], "optB88-vdW": [5.5, 6.9, 7.8], "RPBE": [6.8, 7.9, 8.7], "range": [1.3, 1.1, 1.0], "range_without_RPBE": [0.2, 0.2, 0.2]}}, "from_the_gas": {"about": "Of an ideal gas that is trapped at every collision, and then either leaves or takes this step, on 15 sites a nm².", "collisions_per_site_and_s_at_10_Pa": [6400.0, 5800.0, 5400.0], "log10_chance_per_collision": {"rev-vdW-DF2": [0.0, 0.0, 0.0], "r²SCAN+rVV10": [0.0, 0.0, 0.0], "optB88-vdW": [0.0, 0.0, 0.0], "RPBE": [0.0, 0.0, 0.0], "range": [0.0, 0.0, 0.0], "range_without_RPBE": [0.0, 0.0, 0.0]}}}, "in_rev-vdW-DF2": {"apart": {"Al(N(CH3)2)3*": "Al to 3 Ru; N to 1 Ru (×3)"}, "along_the_path": {"before": {"eV_against_the_top_on_the_structures_mesh": -0.52, "parting_Al1–N6_Å": 1.95, "bonded": "Al to 4 Ru; N to 1 Ru (×3)"}, "top": {"eV_against_the_top_on_the_structures_mesh": 0.0, "parting_Al1–N6_Å": 2.66, "bonded": "Al to 5 Ru; N to 1 Ru (×3)"}, "after": {"eV_against_the_top_on_the_structures_mesh": -0.99, "parting_Al1–N6_Å": 3.59, "bonded": "Al to 5 Ru; N to 2 Ru; N to 1 Ru (×2)"}}, "at_the_top": {"bonds_to_the_slab_Å": {"Al1–Ru(l)": [2.57, 2.58, 2.62, 2.79, 3.06], "N6–Ru(l)": [2.03], "N15–Ru(l)": [2.14], "N24–Ru(l)": [2.17]}, "own_bonds_Å": {"C2–N6": 1.46, "N6–C7": 1.47, "Al1–N15": 1.96, "C11–N15": 1.48, "N15–C16": 1.47, "Al1–N24": 1.97, "C20–N24": 1.48, "N24–C25": 1.48}, "bader_charge_e": 0.32, "bader_charges_e": {"Al1": 1.95, "C2": 0.32, "N6": -1.03, "C7": 0.3, "C11": 0.3, "N15": -1.24, "C16": 0.29, "C20": 0.3, "N24": -1.24, "C25": 0.29}, "work_function_eV": {"the_layer_alone": 5.03, "with_it": 3.89}, "moment_of_the_cell_μB": {"the_layer_alone": 4.89, "with_it": 0.29}, "wavenumbers_cm-1": "211i 69 82 95 105 114 134 159 165 197 199 202 225 231 240 242 257 264 285 293 307 328 339 379 385 407 434 490 521 534 887 900 905 994 997 998 1049 1065 1070 1082 1088 1100 1110 1118 1121 1179 1181 1188 1363 1365 1368 1380 1381 1383 1393 1396 1406 1409 1413 1414 1419 1427 1429 1432 1437 1459 2809 2826 2841 2868 2875 2887 2894 2896 2899 2921 2930 2936 2949 2955 2961 2973 3024 3057", "sum_of_the_atoms_moments_without_their_signs_μB": {"about": "Some moments are opposed, so a change in the cell's moment may be one of their order.", "the_layer_alone": 4.9, "with_it": 4.0}, "structure_Å": "Al1 0.00 0.00 4.61; C2 3.57 0.26 5.89; H3 4.00 -0.54 5.27; H4 4.37 0.99 6.08; H5 3.27 -0.18 6.86; N6 2.43 0.90 5.23; C7 1.95 1.99 6.09; H8 1.14 2.55 5.60; H9 1.59 1.59 7.06; H10 2.77 2.71 6.32; C11 1.60 -2.32 5.56; H12 1.73 -3.41 5.40; H13 1.66 -2.12 6.65; H14 2.40 -1.80 5.04; N15 0.28 -1.89 5.04; C16 -0.73 -2.75 5.69; H17 -0.45 -3.81 5.58; H18 -0.82 -2.52 6.76; H19 -1.72 -2.62 5.21; C20 -2.77 -0.23 6.05; H21 -2.92 -1.24 5.65; H22 -3.74 0.29 6.02; H23 -2.44 -0.31 7.11; N24 -1.78 0.52 5.26; C25 -1.87 1.94 5.70; H26 -2.88 2.35 5.49; H27 -1.14 2.57 5.16; H28 -1.66 2.01 6.78; Ru(l) 0.01 0.33 1.57; Ru(l) 2.14 0.66 3.24; Ru(l) 0.06 -1.93 2.91; Ru(l) -2.08 0.29 3.12; Ru(l) -0.04 2.35 3.11"}}, "doubts": ["Some of these results are doubtful; see the notes after them."], "notes_on_the_results": {"doubts": ["Al(N(CH3)2)3* had the program's warning on its electronic state: unconfirmed state.", "The top had the program's warning on its electronic state: changed order, unconfirmed state.", "The layer alone has a moment in r²SCAN+rVV10 and RPBE that differs from rev-vdW-DF2's by over 2 μB, so that energy may include the slab's own magnetism."]}, "run_times": ["a search for a fragment's layers with the learned potential PET-MAD (164 atoms): 3,886 s on 16 vCPUs (AMD EPYC).", "anneals by molecular dynamics, and relaxations with a learned potential, and not DFT (162 atoms): 92 s on one shared H100.", "relaxations with a learned potential, and not DFT (162 atoms): 1 s on one shared H100.", "rev-vdW-DF2 relaxation of a slab in our DFT code, 3 runs (162 atoms): 983 to 1,100 s each on 16 vCPUs (AMD EPYC, Intel Xeon).", "rev-vdW-DF2 single point on a slab in our DFT code, with a search for lower electronic states, 3 runs (162 to 190 atoms): 1,897 to 6,547 s each on 32 vCPUs (AMD EPYC, Intel Xeon).", "a search for a fragment's poses with the learned potential PET-MAD (190 atoms): 2,843 s on 16 vCPUs (AMD EPYC).", "a search for a step's saddles with the learned potential PET-MAD (190 atoms): 2,193 s on 16 vCPUs (Intel Xeon).", "rev-vdW-DF2 search for a saddle and its ends in our DFT code, with the learned potential PET-MAD choosing the steps (190 atoms): 14,983 s on 16 vCPUs (Intel Xeon).", "r²SCAN+rVV10 single point on a slab in our DFT code, with a search for lower electronic states, 2 runs (162 to 190 atoms): 793 to 916 s each on 32 vCPUs (AMD EPYC).", "optB88-vdW single point on a slab in our DFT code, with a search for lower electronic states, 2 runs (162 to 190 atoms): 394 to 1,050 s each on 32 vCPUs (AMD EPYC).", "RPBE single point on a slab in our DFT code, with a search for lower electronic states, 2 runs (162 to 190 atoms): 288 to 367 s each on 32 vCPUs (AMD EPYC).", "rev-vdW-DF2 single point on a slab in our DFT code, with a search for lower electronic states (162 atoms): 804 s on 16 vCPUs (Intel Xeon).", "rev-vdW-DF2 force constants of an adsorbate by finite differences in our DFT code, 5 runs (190 atoms): 3,910 to 7,656 s each on 16 vCPUs (AMD EPYC, Intel Xeon)."]}